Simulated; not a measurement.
{"material": "amorphous SiO₂/largely crystalline HfO₂ with an oxide layer of 50% Tb and 50% Zr", "family": "dipole layers between amorphous silica and largely crystalline hafnia", "design": {"dopant": "Zr", "codopant": "Tb", "share": 50}, "added_cations_1e14_per_cm2": {"Tb": 3.63, "Zr": 3.63}, "method": "Learned potentials made this structure. NEP89 quenched the two films, and PET-MAD relaxed them, and then, with every mass set to 25 u, melted the middle of the stack at 5000 K, held it at 3200 K for 4.5 ps, cooled it to 1400 K in 9 ps and then to 100 K, and relaxed it. r²SCAN in our DFT code at 500 eV (PAW, Γ point, dipole correction) then relaxed it for up to 12 steps, towards 0.12 eV/Å. Atoms tagged 0 stayed where the potentials put them, and those tagged 2 moved as one body. The undoped stacks' and crystalline oxides' values were calculated beforehand in our DFT code, with the same PAW files. A threshold shift is the vacuum step of a blank, which is the same stack with a layer of HfO₂, less this stack's. The learned potential is poor for open 4f shells, so it melted Y in place of Tb, and only the DFT relaxation tells the two apart. There Tb is trivalent, with its 4f electrons held in the core, so their levels are left out of the gap.", "check_against_measurements": "This method missed its check: for six elements, differences between mean shifts were 0.32 V off, where 0.25 was allowed and predicting no change gives 0.44. That supports a large change's direction, and not its size. The other quantities are unchecked. No measured shift was compared for Tb. No measured shift was compared for Zr.", "limits": "There is no silicon channel, gate metal or fixed charge, and the layer was put at the interface by hand. The potentials have no explicit long-range electrostatics. PET-MAD's energies favour large dipoles more than r²SCAN's do, so it probably exaggerates differences between layers. The slab's free faces can set its gap. The melt's height is fixed by an assumed volume for each oxide, which the added thickness mostly repeats.", "note": "This is one small glass. Its step scatters from glass to glass by 0.6 to 1.2 V, depending on the layer, so only the mean of many is a prediction. A state's shares are as our DFT code divides it among the atoms, and another division would give other shares.", "caution": "Some of these results are doubtful; see the notes after them.", "zero_of_the_shifts": "The blank only adds HfO₂ to HfO₂, which should shift nothing, yet its vacuum step lies 0.26 ± 0.05 V from that of the stack with no layer, for an unknown cause. So the zero of these shifts is unsure by about that much, and those from the blank were mostly more negative than the measured ones.", "threshold_shift_of_all_cells_V": {"mean": -0.348, "standard_error": 0.06, "cells": 125, "mean_from_the_stack_with_no_layer": -0.085}, "r2SCAN": {"vacuum_step_hafnia_less_silica_eV": -0.887, "slab_gap_eV": 3.668, "highest_filled_state_shares": {"O": 0.95, "Si": 0.0, "Hf": 0.04, "Zr": 0.01, "Tb": 0.0}, "lowest_empty_state_shares": {"O": 0.45, "Si": 0.0, "Hf": 0.36, "Zr": 0.19, "Tb": 0.0}, "threshold_shift_V": 0.003, "largest_force_left_eV_per_angstrom": 0.11, "dopants": {"Tb": {"effective_coordination_number": 5.23, "oxygen_bond_angstrom": 2.262, "share_of_its_oxygens_on_Si": 0.29, "share_of_its_oxygens_on_Hf": 0.71}, "Zr": {"effective_coordination_number": 4.66, "oxygen_bond_angstrom": 2.041, "share_of_its_oxygens_on_Si": 0.15, "share_of_its_oxygens_on_Hf": 0.8}}, "Si_O_Si_bridges": 43, "oxygens_on_one_Si": 9, "O_O_bonds": 0}, "structure_from_the_learned_potentials": {"cell_angstrom": [10.5, 10.5, 29.0], "elements": "O Si O O O O Si O O O Si O O Si O O Si Si Si O O Si O O O Si Si O Si O O O Si O O Si Si O O Si O Si O Si O O O O Si Si O O Si O O Si O O Si O O O O O O O Si O O O Si O O O Hf O O O O O Hf O O Hf O O Hf O O O Hf O O O Hf O O O Hf O Hf O O O O O O O O O O O Hf O O Hf Hf Hf O O Hf O O Hf Hf Hf Hf Hf Hf Hf O O O Hf Hf Hf O O O O O O Hf O O O O O Zr O O O O Tb Tb O Tb Tb O O O Zr O Zr O Zr", "tags": "0100100010110011011101001011001101001001100010000001001000010111011011111122122211121122122121122121112221121222221121222221212221111111211112121111111111111111111111", "positions_angstrom": [[7.891, 5.193, 6.244], [9.381, 1.713, 10.235], [6.822, 0.282, 7.974], [1.609, 0.13, 7.924], [1.722, 2.006, 10.15], [0.536, 1.276, 5.802], [8.693, 3.921, 6.908], [8.406, 7.182, 7.945], [3.277, 9.009, 11.466], [0.491, 7.145, 7.837], [9.039, 4.624, 10.035], [7.844, 1.773, 9.782], [2.058, 3.404, 5.294], [9.74, 7.282, 8.884], [9.816, 6.058, 9.978], [6.957, 8.77, 9.848], [4.563, 2.6, 8.182], [2.167, 8.299, 12.399], [1.685, 5.664, 13.496], [7.677, 4.803, 10.854], [5.439, 8.671, 7.677], [9.85, 9.34, 11.206], [3.94, 5.146, 5.155], [1.858, 6.798, 5.564], [2.349, 6.695, 12.416], [4.308, 0.776, 5.854], [7.145, 5.484, 12.231], [0.688, 8.84, 11.961], [6.03, 9.64, 8.827], [7.02, 7.79, 5.771], [5.84, 9.444, 12.123], [4.003, 0.846, 12.388], [7.302, 1.797, 8.24], [9.866, 8.687, 9.704], [4.41, 7.724, 5.409], [0.564, 7.515, 6.241], [6.988, 8.511, 11.465], [9.622, 7.086, 5.613], [4.414, 2.258, 5.105], [2.685, 3.358, 10.279], [9.81, 0.507, 11.237], [1.221, 1.483, 8.726], [6.127, 2.892, 8.28], [3.434, 6.524, 5.891], [6.032, 4.554, 12.974], [3.928, 3.719, 7.228], [5.436, 10.142, 5.496], [4.317, 1.161, 7.445], [8.194, 6.815, 6.365], [3.628, 3.622, 5.639], [8.135, 2.38, 6.956], [0.445, 4.97, 12.756], [0.884, 2.815, 6.223], [3.536, 6.479, 7.501], [10.115, 1.372, 8.846], [1.424, 10.497, 6.302], [8.848, 4.271, 8.469], [2.868, 0.084, 5.566], [5.616, 8.594, 6.06], [9.774, 3.258, 10.755], [0.703, 9.109, 5.984], [6.704, 6.996, 11.929], [2.724, 3.676, 11.804], [4.913, 10.316, 9.856], [10.112, 3.799, 6.135], [4.038, 2.691, 9.675], [3.716, 5.558, 8.812], [1.507, 2.741, 7.739], [4.975, 5.624, 9.661], [0.972, 6.547, 14.741], [4.502, 10.114, 11.451], [2.426, 4.713, 9.346], [5.44, 10.234, 15.798], [7.48, 5.277, 15.781], [10.098, 0.759, 22.366], [8.35, 10.142, 22.079], [3.612, 0.514, 20.173], [6.598, 9.82, 23.89], [8.349, 7.419, 21.886], [8.346, 2.169, 21.879], [0.015, 0.812, 18.39], [4.725, 4.173, 17.024], [6.708, 0.919, 20.31], [4.847, 8.673, 23.468], [10.212, 10.068, 16.867], [9.644, 8.635, 19.355], [1.347, 8.675, 23.471], [1.346, 4.896, 22.081], [7.104, 2.829, 16.425], [4.847, 10.144, 22.076], [8.347, 3.42, 23.465], [9.699, 0.679, 20.306], [8.348, 4.894, 22.079], [8.652, 2.458, 13.365], [9.41, 8.324, 17.184], [3.099, 2.128, 23.835], [3.102, 7.379, 23.844], [6.385, 3.265, 19.26], [6.598, 6.008, 22.37], [9.626, 6.131, 17.113], [5.467, 1.648, 16.101], [8.926, 7.871, 15.303], [4.845, 4.895, 22.08], [6.594, 7.38, 23.838], [6.596, 2.128, 23.833], [1.672, 1.636, 17.498], [1.294, 1.882, 14.091], [4.844, 7.42, 21.884], [3.087, 7.273, 19.804], [4.845, 2.169, 21.879], [10.094, 2.127, 23.838], [1.347, 10.144, 22.078], [3.097, 0.759, 22.364], [1.344, 7.422, 21.889], [3.658, 2.137, 15.27], [8.26, 2.463, 19.668], [8.349, 8.672, 23.47], [3.012, 0.198, 18.04], [3.096, 9.821, 23.891], [1.344, 2.172, 21.881], [4.846, 3.42, 23.465], [10.099, 9.819, 23.894], [10.095, 7.377, 23.847], [1.071, 7.943, 19.68], [10.097, 6.01, 22.373], [2.105, 7.883, 15.94], [1.346, 3.422, 23.467], [6.599, 0.757, 22.363], [3.096, 6.01, 22.372], [9.353, 5.978, 15.082], [0.078, 6.109, 20.072], [3.697, 4.094, 19.637], [6.434, 8.696, 20.229], [4.698, 2.42, 19.77], [7.987, 9.824, 19.624], [3.75, 5.475, 18.145], [6.596, 4.568, 23.893], [8.367, 4.449, 18.795], [8.499, 8.872, 11.954], [4.518, 1.563, 17.947], [8.354, 0.975, 18.323], [10.097, 4.567, 23.895], [6.716, 4.619, 17.56], [3.095, 4.568, 23.895], [7.573, 8.873, 17.79], [2.698, 4.65, 14.269], [5.944, 2.263, 14.198], [1.064, 7.704, 17.658], [7.415, 3.535, 14.456], [10.223, 3.939, 15.158], [1.474, 9.934, 19.142], [2.627, 9.788, 16.273], [1.79, 4.841, 17.605], [5.697, 8.298, 16.822], [2.825, 0.369, 14.293], [5.702, 6.282, 18.196], [4.221, 3.272, 13.249], [1.879, 3.306, 15.986], [10.217, 2.848, 18.918], [8.337, 5.363, 13.355], [4.433, 9.195, 18.286], [10.376, 4.887, 18.525], [2.383, 8.737, 13.953], [4.545, 8.862, 20.213], [3.714, 7.008, 16.503], [10.473, 3.097, 13.28]]}, "structure_after_r2SCAN": {"cell_angstrom": [10.5, 10.5, 29.0], "elements": "O Si O O O O Si O O O Si O O Si O O Si Si Si O O Si O O O Si Si O Si O O O Si O O Si Si O O Si O Si O Si O O O O Si Si O O Si O O Si O O Si O O O O O O O Si O O O Si O O O Hf O O O O O Hf O O Hf O O Hf O O O Hf O O O Hf O O O Hf O Hf O O O O O O O O O O O Hf O O Hf Hf Hf O O Hf O O Hf Hf Hf Hf Hf Hf Hf O O O Hf Hf Hf O O O O O O Hf O O O O O Zr O O O O Tb Tb O Tb Tb O O O Zr O Zr O Zr", "tags": "0100100010110011011101001011001101001001100010000001001000010111011011111122122211121122122121122121112221121222221121222221212221111111211112121111111111111111111111", "positions_angstrom": [[7.891, 5.193, 6.244], [9.387, 1.75, 10.23], [6.822, 0.282, 7.974], [1.609, 0.13, 7.924], [1.734, 1.985, 10.148], [0.536, 1.276, 5.802], [8.693, 3.921, 6.908], [8.406, 7.182, 7.945], [3.29, 9.196, 11.417], [0.491, 7.145, 7.837], [9.054, 4.647, 10.021], [7.849, 1.802, 9.78], [2.058, 3.404, 5.294], [9.74, 7.282, 8.884], [9.846, 6.067, 9.97], [6.966, 8.793, 9.84], [4.563, 2.6, 8.182], [2.207, 8.453, 12.349], [1.775, 5.833, 13.415], [7.688, 4.872, 10.82], [5.439, 8.671, 7.677], [9.853, 9.375, 11.177], [3.94, 5.146, 5.155], [1.858, 6.798, 5.564], [2.451, 6.861, 12.342], [4.308, 0.776, 5.854], [7.199, 5.6, 12.187], [0.708, 8.904, 11.905], [6.03, 9.64, 8.827], [7.02, 7.79, 5.771], [5.871, 9.551, 12.109], [4.101, 1.012, 12.325], [7.302, 1.797, 8.24], [9.846, 8.7, 9.683], [4.41, 7.724, 5.409], [0.564, 7.515, 6.241], [6.998, 8.59, 11.458], [9.622, 7.086, 5.613], [4.414, 2.258, 5.105], [2.663, 3.357, 10.271], [9.804, 0.53, 11.208], [1.221, 1.483, 8.726], [6.127, 2.892, 8.28], [3.434, 6.524, 5.891], [6.109, 4.69, 12.963], [3.928, 3.719, 7.228], [5.436, 10.142, 5.496], [4.317, 1.161, 7.445], [8.194, 6.815, 6.365], [3.628, 3.622, 5.639], [8.135, 2.38, 6.956], [0.534, 5.143, 12.673], [0.884, 2.815, 6.223], [3.536, 6.479, 7.501], [10.114, 1.398, 8.836], [1.424, 10.497, 6.302], [8.848, 4.271, 8.469], [2.868, 0.084, 5.566], [5.616, 8.594, 6.06], [9.798, 3.297, 10.729], [0.703, 9.109, 5.984], [6.674, 7.084, 11.902], [2.661, 3.698, 11.789], [4.95, 10.387, 9.825], [10.112, 3.799, 6.135], [4.032, 2.72, 9.672], [3.685, 5.571, 8.822], [1.507, 2.741, 7.739], [4.93, 5.638, 9.69], [1.069, 6.715, 14.659], [4.552, 10.248, 11.422], [2.398, 4.709, 9.328], [5.415, 10.424, 15.652], [7.55, 5.513, 15.683], [10.141, 1.122, 22.256], [8.394, 10.506, 21.969], [3.67, 0.81, 20.049], [6.642, 10.184, 23.781], [8.392, 7.782, 21.777], [8.389, 2.532, 21.77], [0.082, 1.073, 18.281], [4.749, 4.442, 16.946], [6.749, 1.249, 20.199], [4.89, 9.036, 23.358], [10.258, 10.347, 16.752], [9.714, 8.999, 19.247], [1.39, 9.038, 23.362], [1.39, 5.259, 21.972], [7.159, 3.061, 16.361], [4.89, 10.507, 21.966], [8.39, 3.783, 23.356], [9.744, 1.04, 20.2], [8.391, 5.257, 21.969], [8.762, 2.648, 13.306], [9.462, 8.607, 17.064], [3.142, 2.491, 23.725], [3.145, 7.742, 23.734], [6.457, 3.557, 19.143], [6.641, 6.371, 22.26], [9.668, 6.402, 17.009], [5.57, 1.825, 15.992], [9.072, 8.117, 15.171], [4.888, 5.259, 21.97], [6.637, 7.743, 23.729], [6.64, 2.491, 23.723], [1.757, 1.873, 17.393], [1.389, 2.067, 14.098], [4.887, 7.783, 21.774], [3.136, 7.546, 19.733], [4.888, 2.532, 21.769], [10.137, 2.49, 23.728], [1.39, 10.508, 21.969], [3.14, 1.122, 22.254], [1.387, 7.785, 21.779], [3.785, 2.366, 15.176], [8.338, 2.758, 19.545], [8.392, 9.035, 23.36], [3.089, 0.449, 17.94], [3.139, 10.184, 23.782], [1.387, 2.535, 21.772], [4.889, 3.783, 23.355], [10.142, 10.182, 23.785], [10.138, 7.74, 23.738], [1.126, 8.234, 19.579], [10.14, 6.373, 22.263], [2.147, 8.079, 15.871], [1.389, 3.786, 23.358], [6.642, 1.12, 22.254], [3.139, 6.374, 22.262], [9.423, 6.208, 14.995], [0.093, 6.435, 19.966], [3.768, 4.34, 19.559], [6.476, 9.034, 20.141], [4.793, 2.677, 19.645], [8.031, 10.121, 19.512], [3.81, 5.733, 18.096], [6.64, 4.932, 23.783], [8.431, 4.736, 18.679], [8.514, 8.907, 11.945], [4.613, 1.803, 17.826], [8.408, 1.251, 18.214], [10.14, 4.931, 23.785], [6.762, 4.88, 17.462], [3.138, 4.932, 23.785], [7.627, 9.142, 17.686], [2.819, 4.838, 14.159], [6.092, 2.393, 14.111], [1.08, 7.962, 17.564], [7.525, 3.708, 14.406], [10.328, 4.178, 15.099], [1.55, 10.204, 19.038], [2.662, 9.98, 16.209], [1.86, 5.141, 17.541], [5.741, 8.504, 16.705], [2.915, 0.55, 14.263], [5.771, 6.534, 18.134], [4.316, 3.392, 13.149], [2.017, 3.568, 15.945], [10.291, 3.137, 18.742], [8.426, 5.538, 13.264], [4.5, 9.442, 18.184], [10.433, 5.184, 18.425], [2.406, 8.915, 13.892], [4.593, 9.18, 20.121], [3.76, 7.239, 16.432], [10.59, 3.275, 13.258]]}, "notes_on_the_results": {"known_limit": "Where our DFT code holds a lanthanide's 4f shell in the core, it uses pslibrary's PAW files with an added f projector. That projector was set by agreement with VASP, so a repeat in VASP isn't wholly independent. "}, "run_times": ["melt and quench of 2 cells with the learned potential PET-MAD, 64 runs (166 atoms): 2,493 to 5,575 s each on 4 vCPUs (AMD EPYC, Intel Xeon).", "r²SCAN relaxation in our DFT code, 127 runs (166 atoms): 112 to 939 s each on 16 vCPUs (AMD EPYC, Intel Xeon).", "HSE06 single point in our DFT code, 4 runs (166 atoms): 434 to 899 s each on 16 vCPUs (AMD EPYC, Intel Xeon)."]}